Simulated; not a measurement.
{"formula": "Ag3Au4Sn", "space_group": "I4/mmm", "property": "orbital make-up of the electronic states", "method": {"name": "r²SCAN, with Löwdin's projections of the states", "program": "our DFT code", "known_error": "In our tests on 61 crystals, our DFT code and VASP agreed within 0.05 eV on a centre and 1 point on a share nine times in ten, but another choice of orbitals often changes a share by 10 to 60% of itself, and typically moves a centre by 0.1 eV, or by 0.3 for an early metal's d and 0.7 for a metal's p."}, "notes": ["Our DFT code projects the states on free atoms' orbitals, made orthogonal by Löwdin's method, and our own script averages over energy, so counts and shares are approximate.", "A shell's centre is the mean energy of the middle 80% of its filled states, over all its element's atoms, and its marks are the means around their 10% and 90% points. Its count includes its share of the bonds, so a formally empty shell has one too.", "Energies are from the Fermi level, and states are counted down to −12 eV, or −17 for Sn 5s and Sn 5p. A shell may have gaps between its marks, so its centre is a mean and needn't be a level. Weight in a distant band can pull a mark far out, and the centre too.", "Densities of states are of both spins, and are converged to about 5%, except beside narrow peaks and in dips. Those at the Fermi level are averaged over about 0.1 eV, so beside a steep edge they take in its tail.", "These states are calculated without spin–orbit coupling, which would split Au 5d and Sn 5p."], "caution": "Some of these results are doubtful; see the notes after them.", "values": {"filled_shells": {"Ag 4d": {"electrons_per_atom": 9.9, "centre_eV": -4.73, "lower_mark_eV": -6.2, "upper_mark_eV": -3.1}, "Au 5d": {"electrons_per_atom": 9.8, "centre_eV": -4.52, "lower_mark_eV": -6.2, "upper_mark_eV": -2.9}, "Sn 5s": {"electrons_per_atom": 1.7, "centre_eV": -7.42, "lower_mark_eV": -10.1, "upper_mark_eV": -1.3}, "Sn 5p": {"electrons_per_atom": 2.9, "centre_eV": -4.14, "lower_mark_eV": -7.1, "upper_mark_eV": -0.6}}, "states_at_the_fermi_level_per_eV_per_atom": 0.25, "mean_states_per_eV_per_atom_in_ranges_from_the_fermi_level": {"−1.5 to 0 eV": 0.31, "−0.3 to 0 eV": 0.26, "0 to 0.3 eV": 0.28, "0 to 1.5 eV": 0.26}, "shares_at_the_fermi_level_percent": {"Sn 5p": 24, "Au 5d": 14, "Ag 4d": 6, "Sn 5s": 4, "the rest": 51}, "states_at_the_fermi_level_per_eV_per_atom_of_its_element": {"Ag 4d": 0.04, "Au 5d": 0.071, "Sn 5s": 0.081, "Sn 5p": 0.48}}, "structure": {"cell": {"a": 4.307, "c": 15.643}, "sites": [["Ag", "2a", 0, 0, 0], ["Ag", "4e", 0, 0, 0.2481], ["Au", "8g", 0, 0.5, 0.1272], ["Sn", "2b", 0, 0, 0.5]], "relaxed_in": "r²SCAN", "starting_structure": "a calculated one from the Alexandria database"}, "ground_state": {"method": "r²SCAN", "program": "our DFT code", "energy_above_hull_meV_per_atom": 48, "magnetic_order": "none"}, "notes_on_the_results": {"notes": ["Within 1.5 eV of the Fermi level the density of states, per eV and atom and averaged over about 0.1 eV, is highest (0.35) at −0.70 eV. Within 1.5 eV of the Fermi level it is lowest (0.23) at +1.15 eV.", "The rest of the states lies in shells that aren't named, such as most elements' outer s, or in no orbital, as between the atoms. At the Fermi level it is so large that the named shells are a poor description. Most metals' empty p shells aren't projected on, so their neighbours' counts and shares take in part of that weight."]}, "run_times": {"this_property": ["Our DFT code, r²SCAN single point with density of states (8 atoms, 9×9×9 k-mesh, 16×16×16 k-mesh for the density of states): 20 s on 16 vCPUs (AMD EPYC)."]}}